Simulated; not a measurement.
{"formula": "La8CoAu2", "space_group": "C2/m", "property": "relaxed structure and formation energy", "method": {"name": "r²SCAN", "program": "our DFT code", "known_error": "On magnetic metals in our tests, it missed measured formation enthalpies by 0.08 eV per atom and volumes by 2% on average. Its competing phases and elements may have used any of our builds. Put on one zero, their energies agreed within 0.13 meV per atom in nine of ten, but about one magnetic run in fifty ended in another state."}, "notes": ["A learned potential took the relaxation's first steps, and DFT finished it. No distortion of lower symmetry was looked for, except any that an order of spins or orbitals brings, so the crystal may be unstable against one.", "The values with spin–orbit coupling rest on a further run, with no atom moved and the spins started along c. All the others leave it out. In our tests on six compounds, our DFT code and VASP differed by 0.01 eV per atom on average in the coupling's effect on the formation energy.", "The hull is built from a list of measured and predicted phases of these elements, in the same method. Most of those were relaxed by a learned potential and then loosely by DFT, which in a few left the potential's cell as it was.", "In our tests the cohesive energies of 22 transition metals missed by 0.4 eV per atom on average, and a compound carries its elements' errors in proportion.", "The states at the Fermi level are averaged over about 0.1 eV.", "A label such as La1 counts that element's sites, in the structure's order.", "The formation energy is relative to double hcp La, ferromagnetic fcc Co (lower in r²SCAN than its usual form) and fcc Au.", "Our list of phases has no other structure of this formula, so none was compared.", "r²SCAN puts the magnetic metals Cr, Fe and Co too low in energy beside many of their compounds, so one that has been made can seem unstable, most of all where that element is among its competing phases. In our tests, the formation energies of CoSb, Co₂P, Zr₂Co, HfCo₂, FeGe, FeSi and Cr₃Si lay about 0.1 to 0.2 eV per atom above measured ones, but those of Pt's alloys with Cr or Fe (CrPt₃, FePt, FePt₃ and Fe₃Pt) lay about as far below.", "r²SCAN can give a metal moments that are too large, or that the real one lacks, and can choose the wrong order."], "caution": "Some of these results are doubtful; see the notes after them.", "values": {"formation_energy_eV_per_atom": -0.319, "energy_above_hull_meV_per_atom": 48, "cohesive_energy_eV_per_atom": 4.23, "band_gap_eV": 0.0, "states_at_fermi_level_per_eV_per_atom": 0.98, "unenhanced_sommerfeld_coefficient_mJ_per_K2_per_mol_of_atoms": 2.3, "density_g_per_cm3": 7.24, "volume_Å3_per_atom": 32.62, "magnetic_order": "ferromagnetic", "kind_of_order_is_decided_in_this_method": false, "net_moment_μB_per_formula_unit": 1.51, "formation_energy_with_spin_orbit_eV_per_atom": -0.331, "band_gap_with_spin_orbit_eV": 0.0, "states_at_fermi_level_with_spin_orbit_per_eV_per_atom": 0.98, "dimensions_of_bonding": 3, "is_polar": false, "nearest_neighbours_Å": {"La–Co": 2.68, "La–Au": 3.06}, "neighbours": {"La1": "2 Au at 3.14 Å (79° apart) and 10 La at 3.50 to 3.99 Å", "La2": "1 Co at 2.98 Å, 2 Au at 3.13 Å and 9 La at 3.96 to 4.05 Å", "La3": "2 Au at 3.06 Å (81° apart) and 10 La at 3.71 to 4.00 Å [1 more Au at 3.94 Å]", "La4": "2 Co at 2.68 Å (96° apart), 1 Au at 3.38 Å and 11 La at 3.59 to 4.05 Å", "Co": "6 La (4 at 2.68 and 2 at 2.98 Å) [octahedron, uneven bonds, angles 84 to 96°]", "Au": "7 La at 3.06 to 3.38 Å"}, "shortest_distances_of_other_pairs_Å": {"Co–Co": 3.99, "Au–Au": 3.99}, "lowest_mixture_of_other_formulas": [{"formula": "La2Au", "space_group": "Pnma", "share_of_atoms": 0.545, "formation_energy_eV_per_atom": -0.632, "structure_is_from": "the Materials Project"}, {"formula": "La4Co", "space_group": "I4_1/amd", "share_of_atoms": 0.455, "formation_energy_eV_per_atom": -0.05, "structure_is_from": "Alexandria"}], "energy_above_that_mixture_meV_per_atom": 48}, "structure": {"cell": {"a": 19.367, "b": 3.987, "c": 9.312, "beta": 93.53}, "sites": [["La", "4i", 0.0905, 0, 0.5134], ["La", "4i", 0.1535, 0, 0.9916], ["La", "4i", 0.2766, 0, 0.6621], ["La", "4i", 0.4951, 0, 0.807], ["Co", "2a", 0, 0, 0], ["Au", "4i", 0.3361, 0, 0.2651]], "relaxed_in": "r²SCAN", "before_relaxation": {"source": "a calculated one from the Alexandria database", "space_group": "C2/m", "cell": {"a": 19.057, "b": 3.993, "c": 9.258, "beta": 94.29}, "sites": [["La", "4i", 0.0899, 0, 0.5126], ["La", "4i", 0.1528, 0, 0.9964], ["La", "4i", 0.2797, 0, 0.6589], ["La", "4i", 0.4953, 0, 0.8002], ["Co", "2a", 0, 0, 0], ["Au", "4i", 0.334, 0, 0.2603]]}}, "notes_on_the_results": {"notes": ["A rougher run with slight opposed spins ended close enough in energy to parallel spins that those may not be the lowest, so the kind of order isn't decided."]}, "run_times": {"relaxation_and_ground_state": ["The learned potential PET-OMat, first guess at the structure, which DFT may not use (11 atoms): 10 s on 4 vCPUs (AMD EPYC).", "Our DFT code, r²SCAN single point, 2 runs (11 atoms): 25 s (120 k-points, light settings) and 44 s (24 k-points, spin-polarised) on 4 vCPUs (AMD EPYC).", "Our DFT code, r²SCAN single point, 16 runs: from 25 s (11 atoms, 120 k-points, spin-polarised, light settings) to 2.1 min (22 atoms, 60 k-points, spin-polarised, light settings) on 16 vCPUs, summing to 14 min.", "Our DFT code, r²SCAN relaxation, 2 runs (11 atoms, 120 k-points): 30 s (8 steps) and 3.3 min (spin-polarised, 10 steps) on 16 vCPUs (AMD EPYC).", "Our DFT code, r²SCAN single point with band energies (11 atoms, 270 k-points, bands at 204 k-points, spin-polarised): 2.0 min on 16 vCPUs (AMD EPYC).", "Our DFT code, r²SCAN single point with density of states (11 atoms, 80 k-points, 640-point k-mesh for the density of states, spin-polarised): 67 s on 16 vCPUs (AMD EPYC).", "Our DFT code, r²SCAN+SOC single point with density of states (11 atoms, 80 k-points, 640-point k-mesh for the density of states): 5.1 min on 16 vCPUs (AMD EPYC).", "Together these used 7.1 vCPU-hours."]}}